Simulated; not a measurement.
{"formula": "HgFeNpO6", "space_group": "P4_2nm", "property": "refractive index and optical absorption", "method": {"name": "r²SCAN+U by independent particles, moved to HSE06's gap, without excitons, local fields, phonons or spin–orbit coupling", "program": "dft", "known_error": "We have no test on magnets, and in our tests on 54 other crystals with direct gaps over 1.2 eV, it missed the refractive index measured below the gap by 3% on average."}, "notes": ["Spin–orbit coupling, which is left out, may change the gap and this spectrum.", "The onsets share the error of HSE06's gap. In our tests on 44 magnetic insulators of 3d metals, HSE06 missed the measured gap, mostly an edge of absorption, by 0.7 eV on average, and was usually too wide.", "The remaining notes are on the crystal's structure and ground state.", "The ground state's band edges weren't searched for again with spin–orbit coupling, so its gap with that may be too wide. The ground state's two gaps alone don't show whether spin–orbit coupling has inverted the bands.", "In our tests on oxides, the gap in r²SCAN with a U missed measured ones by 0.5 eV on average, and was about as often too wide as too narrow.", "With spin–orbit coupling a gap in r²SCAN+U is usually too narrow, unless the bands are inverted, so it needn't be nearer the real one than the gap without.", "r²SCAN+U can choose the wrong magnetic order, or give one to a crystal that really has none."], "caution": "Some of these results are doubtful; see the notes after them.", "structure": {"cell": {"a": 4.878, "c": 9.849}, "sites": [["Hg", "2a", 0, 0, 0], ["Fe", "2a", 0, 0, 0.3396], ["Np", "2a", 0, 0, 0.6712], ["O", "4c", 0.1797, 0.1797, 0.5018], ["O", "4c", 0.2167, 0.2167, 0.1882], ["O", "4c", 0.2175, 0.2175, 0.8123]], "relaxed_in": "r²SCAN+U (U = 2.5 eV on Fe)", "starting_structure": "a calculated one from the Alexandria database"}, "values": {"refractive_index_at_long_wavelengths": 2.55, "electronic_permittivity": 6.48, "refractive_index_at_589_nm": 2.9, "refractive_index_at_589_nm_by_polarisation": {"across c": 2.92, "along c": 2.85}, "birefringence_at_long_wavelengths": 0.019, "birefringence_at_589_nm": 0.069, "abbe_number": null, "onset_of_direct_absorption_at_1_per_μm_eV": 2.07, "onset_above_band_gap_eV": 0.03, "onset_of_direct_absorption_at_10_per_μm_eV": 2.8, "direct_absorption_at_589_nm_per_μm": 1.5, "efficiency_of_an_ideal_solar_cell_0.5_μm_thick_by_direct_absorption_percent": 20.0}, "ground_state": {"method": "r²SCAN+U", "program": "dft", "energy_above_hull_meV_per_atom": 115, "magnetic_order": "antiferromagnetic"}, "notes_on_the_results": {"notes": ["Every transition is moved up by 1.37 eV, which makes the least direct gap 2.04 eV, as in HSE06. That is also its band gap.", "The transition across r²SCAN+U's least direct gap is weak: its Kane energy 2|p|²/m is 0.01 eV, as a mean over polarisations (0.02 across c and 0.00 along c). That is summed over the 4 transitions within about 0.03 eV of the lowest. The first transition at that point whose mean Kane energy is 1 eV or more lies 3.03 eV higher.", "Some polarisation reaches 1 per μm at 2.06 eV, and at 2.47 eV all of them do, a spread of 0.41 eV. By axis, it is first reached at 2.06 eV across c and 2.47 eV along c. In between, the strongest absorption falls back to 1.6 per μm, at 2.26 eV.", "Up to 9 eV, the mean ε₂, smoothed by 0.1 eV, has peaks of 6.7 at 4.0 eV, 5.7 at 5.0 eV and 6.3 at 6.5 eV.", "Light of 589 nm lies above the direct gap, so the index there is the real part of a complex one, which we haven't tested and which can change fast with the wavelength. The mean index rises by 0.3217 from 656 to 486 nm, for an Abbe number of 5.9, which doesn't count, since the crystal absorbs at or near those wavelengths.", "Sunlight (AM1.5G) offers 13.7 mA/cm² above the band gap of 2.04 eV, of which a film 500 nm thick on a mirror, with no reflection at its front, absorbs 12.5. With only the radiative loss of a perfect absorber with that gap, a film's efficiency would be 20.0%. That is as uncertain as the absorption near the edge.", "The shift exceeds the gap that it corrects, so the strength of the absorption near the edge is uncertain. Where that absorption is strong, the index is uncertain too, even at long wavelengths. In a magnet one shift for all transitions is crude, and those within an ion's own shell, which colour many such crystals, are missing. With Np, spin–orbit coupling could lower the edge by anything from almost nothing to about 1.2 eV, and no value from this spectrum is corrected for that. If p, d or f levels of Hg and Np form a band edge, spin–orbit coupling mixes them, which can brighten a weak or forbidden transition, though not one that parity forbids, and can shrink the spread between polarisations. r²SCAN+U misplaces the f levels of Np, so the transitions from or to them are unreliable."]}, "run_times": {"this_property": ["HSE06 single point with band energies (36 atoms, 3×3×3 k-mesh, bands at 4 k-points, spin-polarised): 12 min on 32 vCPUs (Intel Xeon).", "r²SCAN+U single point with independent-particle optics, 2 runs (36 atoms, 100 k-points, spin-polarised): 88 s (1 k-point for the optics, 114 empty bands) and 17 min (171 empty bands, k·p interpolation between the k-points) on 16 vCPUs.", "Together these used 11 vCPU-hours."]}}